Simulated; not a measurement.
{"formula": "Mg2Rh4AlSn", "space_group": "P4/mmm", "property": "electric field gradients and quadrupole couplings", "method": {"name": "r²SCAN", "program": "dft", "known_error": "In our tests on 74 crystals, 83 quadrupole couplings of various elements lay typically 10% from the measured ones, and within 25% four times in five, though small ones can be far off."}, "notes": ["The gradients are for atoms at rest. Vzz is the tensor's principal value of largest size. A coupling is the size of eQVzz/h, for the isotope's tabulated quadrupole moment Q (Stone, IAEA, INDC(NDS)-0833, 2021). A site's number counts its element's sites in the structure's order.", "Spin–orbit coupling is left out, which can move the gradients at and beside Sn. In our tests it moved some heavy elements' by next to nothing, and Bi's in Bi₂Se₃ by over half."], "caution": "Some of these results are doubtful; see the notes after them.", "values": {"sites": {"Mg1": {"Vzz_1e21_V_per_m2": -0.37, "asymmetry": 0.0, "isotope": "25Mg", "quadrupole_coupling_size_MHz": 1.78, "highest_NQR_line_MHz": 0.534}, "Mg2": {"Vzz_1e21_V_per_m2": 0.38, "asymmetry": 0.0, "isotope": "25Mg", "quadrupole_coupling_size_MHz": 1.85, "highest_NQR_line_MHz": 0.556}, "Rh": {"Vzz_1e21_V_per_m2": -1.22, "asymmetry": 0.45}, "Al": {"Vzz_1e21_V_per_m2": -0.1, "asymmetry": 0.0, "Vzz_axis": "along c", "isotope": "27Al", "quadrupole_coupling_size_MHz": 0.351, "highest_NQR_line_MHz": 0.105}, "Sn": {"Vzz_1e21_V_per_m2": 1.08, "asymmetry": 0.0}}}, "structure": {"cell": {"a": 4.354, "c": 6.176}, "sites": [["Mg", "1a", 0, 0, 0], ["Mg", "1d", 0.5, 0.5, 0.5], ["Rh", "4i", 0, 0.5, 0.2585], ["Al", "1b", 0, 0, 0.5], ["Sn", "1c", 0.5, 0.5, 0]], "relaxed_in": "r²SCAN", "starting_structure": "a guess, made by putting other elements into a known structure and scaling its cell"}, "ground_state": {"method": "r²SCAN", "program": "dft", "energy_above_hull_meV_per_atom": 4, "magnetic_order": "none"}, "notes_on_the_results": {"notes": ["By Löwdin's projections, Al's p orbital along the axis of Vzz holds 0.84 electrons, and the two across it 0.82 each on average. These counts move charge from anions to cations, so they compare only between sites with like neighbours, and to about 0.03 electron. In our tests an imbalance of under 0.2 electron followed the gradient poorly.", "At Mg1, Mg2, Rh and Sn, a coarser mesh of k-points may change the gradient by up to a quarter, or by 0.04 × 10²¹ V/m² where it is small."]}, "run_times": {"this_property": ["r²SCAN single point with electric field gradients (8 atoms, 3,380 k-points): 11 s on 16 vCPUs (AMD EPYC).", "r²SCAN single point with electric field gradients (8 atoms, 1,694 k-points): 25 s on 4 vCPUs (AMD EPYC).", "r²SCAN single point (8 atoms, 720 k-points): 15 s on 4 vCPUs (AMD EPYC).", "Together these used 5.6 vCPU-minutes."]}}